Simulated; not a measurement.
{"formula": "WMoSe4", "space_group": "P-6m2", "property": "vacancy", "of": {"defect": "Mo vacancy", "charge": 0}, "method": {"name": "r²SCAN+rVV10 supercell, relaxed in a fixed cell", "program": "dft", "known_error": "In 25 pure metals the vacancy's energy was 0.3 eV from the measured one on average and up to 1.1 eV off, and five vacancies other than O's in compounds with a gap were 0.2 to 1.1 eV too low; no alloy or metallic compound was checked, and of magnetic compounds only two oxides, whose O vacancies were 0.3 and 0.9 eV too high."}, "notes": ["Those differ slightly, which adds to the error of any difference between the runs, and can by itself fail a check.", "It is in a supercell of 72 atoms that repeats every 11.4 Å.", "In the compound the chemical potential of Mo is at most its element's, and wherever it is lower, the vacancy costs less by as much.", "A hybrid might put the form with bonded anions lowest, since a functional without exact exchange favours holes that are spread out. HSE with 34.5% exact exchange and spin–orbit coupling puts the Te–Te pair of CdTe's Cd vacancy 0.52 eV under the tetrahedral form (Kavanagh et al., arXiv:2103.00984).", "Only the neutral defect was calculated, though in a crystal with a gap a charged one may cost less.", "The values leave out spin–orbit coupling."], "caution": "The crystal's structure or ground state is in some doubt; see the notes after the results.", "values": {"formation_energy_with_its_atom_put_in_its_element_eV": 6.09, "the_same_with_no_atom_moved_eV": 6.28, "element_as": "bcc Mo (space group Im-3m)", "change_of_net_moment_muB": 4.0}, "structure": {"cell": {"a": 3.302, "c": 13.122}, "sites": [["W", "1a", 0, 0, 0], ["Mo", "1d", "1/3", "2/3", 0.5], ["Se", "2g", 0, 0, 0.3736], ["Se", "2h", "1/3", "2/3", 0.1269]], "relaxed_in": "r²SCAN+rVV10", "starting_structure": "a calculated one from the Alexandria database"}, "ground_state": {"method": "r²SCAN+rVV10", "program": "dft", "energy_above_hull_meV_per_atom": 1, "magnetic_order": "none"}, "notes_on_the_results": {"notes": ["Relaxing moves the nearest atoms: 6 Se by 0.06 Å inwards.", "The crystal's gap in r²SCAN+rVV10 is 1.02 eV, and the vacancy leaves 6.0 empty states in it, about 0.3 eV above the valence band (from −0.2 to 0.6 eV in this cell).", "A learned potential (PET-OMat) gave DFT its first guess, and found no other low minimum by pushing the atoms around this vacancy. Five further starting structures for DFT had a new bond or two between the vacancy's anions. Those gave no clearly lower form. Also relaxed: the same site from a starting structure with bonded anions, 0.05 eV higher (its largest move is Mo's 0.07 Å); the same site from a starting structure with bonded anions, 0.13 eV higher (its largest move is Se's 0.13 Å); the same site from a starting structure with bonded anions, 0.25 eV higher (its largest move is Se's 0.54 Å and its shortest new contact is Se–Se at 2.43 Å).", "The remaining notes are on the crystal's structure and ground state.", "At its size, the gap in r²SCAN+rVV10 is typically 20 to 40% too narrow, by our tests, and can be under half the real one."]}, "run_times": {"this_property": ["The learned potential PET-OMat, relaxations of a supercell with a vacancy (71 atoms, 1 defect position): 60 s on 16 vCPUs (AMD EPYC).", "r²SCAN+rVV10 relaxation in a fixed cell, 11 runs (2×2×2 k-mesh): from 46 s (71 atoms, 6 steps) to 5.4 min (71 atoms, spin-polarised, 10 steps) on 16 vCPUs (AMD EPYC), summing to 24 min.", "r²SCAN+rVV10 single point, 21 runs (71 atoms): from 52 s (2×2×2 k-mesh, spin-polarised) to 3.6 min (18 k-points, spin-polarised) on 16 vCPUs (AMD EPYC), summing to 34 min.", "r²SCAN+rVV10 single point, 2 runs (6 atoms): 5 s (96 k-points) and 6 s (216 k-points) on 4 vCPUs (AMD EPYC).", "r²SCAN+rVV10 single point, with its SCF unconverged (71 atoms, 2×2×2 k-mesh, spin-polarised): 26 min on 16 vCPUs (AMD EPYC).", "r²SCAN+rVV10 single point (71 atoms, 2×2×2 k-mesh, spin-polarised): 33 min on 32 vCPUs (Intel Xeon).", "r²SCAN+rVV10 single point (71 atoms, 2×2×2 k-mesh, spin-polarised): 28 min on 16 vCPUs (AMD EPYC).", "Together these used 48 vCPU-hours.", "Its runs, timed or not, include those on the perfect crystal, but not any shared ones behind its element's energy."]}}